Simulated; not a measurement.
{"formula": "Rb2PuBr6", "space_group": "P4/mnc", "property": "effective masses", "method": {"name": "r²SCAN+rVV10 without spin–orbit coupling or phonons, as the bare bands' conductivity masses, averaged over each edge's carriers at 300 K", "program": "The DFT code and BoltzTraP2 26.3.1", "known_error": "We have no test on magnets or on bands as narrow as its electrons', whose masses depend strongly on the functional, and whose real carriers often hop as small polarons."}, "notes": ["A carrier's mass is the harmonic mean over directions.", "The distance to the next band is the least at one k-point, among the states within 0.1 eV of the edge.", "The masses are averaged over magnetic domains.", "A density-of-states mass is that of one band with both spins which would hold as many carriers.", "The moments are held in their order, which a real crystal may have lost at 300 K. Another order, even of nearly the same energy, can halve or double a heavy mass.", "In reality an actinide's 5f bands are much changed by spin–orbit coupling and by correlation, which are left out, so the figures for any edge that is made of them are only a rough guide.", "The remaining notes are on the crystal's structure and ground state.", "A partly filled 5f shell has several states in r²SCAN, and a calculation can end in one that is up to 0.1 eV per atom above the lowest, with another gap and another ranking of the magnetic orders.", "r²SCAN puts the filled 5f levels of plutonium too high and the empty ones too low, so the real gap may be much wider than r²SCAN's, as it was by 1.5 to 2 eV in our tests of three dioxides.", "r²SCAN+rVV10 can choose the wrong magnetic order, or give one to a crystal that really has none."], "caution": "Some of these results are doubtful; see the notes after them.", "structure": {"cell": {"a": 7.517, "c": 11.151}, "sites": [["Rb", "4d", 0, 0.5, 0.25], ["Pu", "2a", 0, 0, 0], ["Br", "4e", 0, 0, 0.2479], ["Br", "8h", 0.2096, 0.2984, 0]], "relaxed_in": "r²SCAN+rVV10", "starting_structure": "a guess, made by putting other elements into another crystal's structure, and relaxing or resizing it with learned potentials"}, "values": {"electron_mass_mₑ": 17, "electron_masses_by_direction_mₑ": {"in the ab plane": 21, "along c": 12}, "electron_density_of_states_mass_mₑ": 6.7, "effective_density_of_conduction_states_at_300_K_per_cm3": 4.4e+20, "conduction_bottom_at": "Γ", "distance_to_the_next_conduction_band_of_its_spin_eV": 0.0, "distance_to_the_conduction_bottom_of_the_other_spin_eV": 1.17, "hole_mass_mₑ": 2.3, "hole_masses_by_direction_mₑ": {"in the ab plane": 1.6, "along c": 32}, "hole_density_of_states_mass_mₑ": 4.9, "effective_density_of_valence_states_at_300_K_per_cm3": 2.7e+20, "valence_top_at": "Γ", "distance_to_the_next_valence_band_of_its_spin_eV": 0.0, "distance_to_the_valence_top_of_the_other_spin_eV": 0.47}, "ground_state": {"method": "r²SCAN+rVV10", "program": "dft", "energy_above_hull_meV_per_atom": 0, "magnetic_order": "ferromagnetic", "kind_of_order_is_decided_in_this_method": false}, "notes_on_the_results": {"notes": ["The gap of these bands, 0.93 eV, is well under HSE06's, 2.19, so their edges may be other states than the real ones, or have other shapes.", "The remaining notes are on the crystal's structure and ground state.", "The ground state's moments on plutonium are the spins alone, without the orbital moments that spin–orbit coupling brings. The real moments on plutonium, and their order, may be quite different, or they may vanish.", "The magnetic order is undecided, since the lowest states are too close to rank with confidence.", "A distortion to a lower symmetry strains the crystal by up to 0.8% and shifts atoms by up to 0.02 Å, which is averaged out in the structure that is given."]}, "run_times": {"this_property": ["r²SCAN+rVV10 single point with band energies, 5 runs (18 atoms, 72 k-points, spin-polarised): from 81 s (bands at 24 k-points) to 6.0 min (bands at 320 k-points) on 16 vCPUs (AMD EPYC), summing to 19 min.", "BoltzTraP2, band interpolation and Boltzmann transport (18 atoms, 16 bands, 388 irreducible k-points): 6 s on 4 vCPUs (Intel Xeon).", "Together these used 5.1 vCPU-hours."]}}